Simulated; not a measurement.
{"formula": "Rb2ZrTiS5", "space_group": "Cmc2_1", "property": "Bader charges", "method": {"name": "r²SCAN+rVV10, with Bader's analysis of the density", "program": "our DFT code", "known_error": "In our tests on over 100 crystals, our DFT code's and VASP's mean charges of an element differed by 0.01 e in the median, and by about 0.3 e at most, in perchlorates, where our DFT code's match a calculation with all the electrons."}, "notes": ["Sites are numbered by element in the order of the structure's list, and are given only where an element's atoms differ by 0.05 e or more.", "A Bader charge is not an oxidation state: in a salt it's usually smaller, and in an alloy it also counts how the atoms share the space.", "Our own script averages the atoms' charges, and gives any maximum of the density on a bond between two like atoms of a non-metal or metalloid to those atoms.", "The remaining notes are on the crystal's structure and ground state.", "The gap in r²SCAN+rVV10 is typically 20 to 30% too narrow, by our tests."], "structure": {"cell": {"a": 3.887, "b": 18.43, "c": 13.874}, "sites": [["Rb", "4a", 0, 0.1229, 0], ["Rb", "4a", 0, 0.1361, 0.3603], ["Zr", "4a", 0, 0.2082, 0.6525], ["Ti", "4a", 0, 0.4373, 0.2504], ["S", "4a", 0, 0.0481, 0.6587], ["S", "4a", 0, 0.3038, 0.0375], ["S", "4a", 0, 0.3168, 0.2893], ["S", "4a", 0, 0.3325, 0.6787], ["S", "4a", 0, 0.4948, 0.3846]], "relaxed_in": "r²SCAN+rVV10", "starting_structure": "a calculated one from the Alexandria database"}, "values": {"mean_charges_e": {"Rb": 0.82, "Zr": 2.12, "Ti": 1.79, "S": -1.11}, "charges_of_unlike_sites_e": {"S1": -1.11, "S2": -1.2, "S3": -1.16, "S4": -1.1, "S5": -0.99}, "mean_basin_volumes_Å3": {"Rb": 26.9, "Zr": 13.3, "Ti": 10.3, "S": 34.2}}, "ground_state": {"method": "r²SCAN+rVV10", "program": "our DFT code", "energy_above_hull_meV_per_atom": 54, "magnetic_order": "none"}, "run_times": {"this_property": ["Our DFT code, r²SCAN+rVV10 single point with Bader charges (18 atoms, 80 k-points): 23 s on 16 vCPUs (Intel Xeon)."]}}